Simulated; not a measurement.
{"formula": "La2Co2Cu", "space_group": "Immm", "property": "relaxed structure and formation energy", "method": {"name": "r²SCAN", "program": "dft", "known_error": "On magnetic metals in our tests, it missed measured formation enthalpies by 0.08 eV per atom and volumes by 2% on average. Its competing phases and elements may have used any of our builds. Put on one zero, their energies agreed within 0.13 meV per atom in nine of ten, but about one magnetic run in fifty ended in another state."}, "notes": ["A learned potential took the relaxation's first steps, and DFT finished it. No distortion of lower symmetry was looked for, except any that an order of spins or orbitals brings, so the crystal may be unstable against one.", "The hull is built from a list of measured and predicted phases of these elements, in the same method. Most of those were relaxed by a learned potential and then loosely by DFT, which in a few left the potential's cell as it was.", "In our tests the cohesive energies of 22 transition metals missed by 0.4 eV per atom on average, and a compound carries its elements' errors in proportion.", "The states at the Fermi level are averaged over about 0.1 eV.", "The formation energy is relative to double hcp La, ferromagnetic fcc Co (lower in r²SCAN than its usual form) and fcc Cu.", "Our list of phases has no other structure of this formula, so none was compared.", "r²SCAN puts the magnetic metals Cr, Fe and Co too low in energy beside many of their compounds, so one that has been made can seem unstable, most of all where that element is among its competing phases. In our tests, the formation energies of CoSb, Co₂P, Zr₂Co, HfCo₂, FeGe, FeSi and Cr₃Si lay about 0.1 to 0.2 eV per atom above measured ones, but those of Pt's alloys with Cr or Fe (CrPt₃, FePt, FePt₃ and Fe₃Pt) lay about as far below.", "r²SCAN can give a metal moments that are too large, or that the real one lacks, and can choose the wrong order."], "caution": "Some of these results are doubtful; see the notes after them.", "structure": {"cell": {"a": 4.6, "b": 4.805, "c": 9.018}, "sites": [["La", "4i", 0, 0, 0.3108], ["Co", "4g", 0, 0.2476, 0], ["Cu", "2b", 0, 0.5, 0.5]], "relaxed_in": "r²SCAN", "before_relaxation": {"source": "a calculated one from the Alexandria database", "space_group": "C2/m", "cell": {"a": 6.886, "b": 8.304, "c": 4.281, "beta": 127.32}, "sites": [["La", "4g", 0, 0.3008, 0], ["Co", "4i", 0.239, 0, 0.2296], ["Cu", "2c", 0, 0, 0.5]]}}, "values": {"formation_energy_eV_per_atom": -0.012, "energy_above_hull_meV_per_atom": 89, "cohesive_energy_eV_per_atom": 4.25, "band_gap_eV": 0.0, "states_at_fermi_level_per_eV_per_atom": 0.5, "unenhanced_sommerfeld_coefficient_mJ_per_K2_per_mol_of_atoms": 1.17, "density_g_per_cm3": 7.65, "volume_Å3_per_atom": 19.93, "magnetic_order": "antiferromagnetic", "kind_of_order_is_decided_in_this_method": true, "net_moment_μB_per_formula_unit": 0.0, "dimensions_of_bonding": 3, "is_polar": false, "nearest_neighbours_Å": {"Co–Co": 2.38, "Co–Cu": 2.59, "La–Cu": 2.95}, "neighbours": {"La": "4 Cu (2 at 2.95 and 2 at 3.63 Å), 6 Co (2 at 3.04 and 4 at 3.11 Å) and 5 La (1 at 3.41 and 4 at 3.50 Å)", "Co": "2 Co at 2.38 and 2.43 Å, 2 Cu at 2.59 Å and 6 La (2 at 3.04 and 4 at 3.11 Å)", "Cu": "4 Co at 2.59 Å and 8 La (4 at 2.95 and 4 at 3.63 Å) [distorted icosahedron]"}, "lowest_mixture_of_other_formulas": [{"formula": "LaCo", "space_group": "P6_3/mmc", "share_of_atoms": 0.5, "formation_energy_eV_per_atom": -0.07, "structure_is_from": "our own calculations"}, {"formula": "LaCu2", "space_group": "P6/mmm", "share_of_atoms": 0.3, "formation_energy_eV_per_atom": -0.195, "structure_is_from": "the Materials Project"}, {"formula": "LaCo3", "space_group": "R-3m", "share_of_atoms": 0.2, "formation_energy_eV_per_atom": -0.036, "structure_is_from": "Alexandria"}], "energy_above_that_mixture_meV_per_atom": 89}, "notes_on_the_results": {"notes": ["The crystal's relaxation moved far from the starting structure.", "The crystal's relaxation began in space group C2/m with 5 atoms in the primitive cell, and ended within 0.03 Å of the higher symmetry of space group Immm.", "In its magnetic order, a distortion strains the crystal by up to 0.2%, which is averaged out in the structure that is given."]}, "run_times": {"relaxation_and_ground_state": ["The learned potential PET-OMat, first guess at the structure, which DFT may not use (5 atoms): 9 s on 4 vCPUs (AMD EPYC).", "r²SCAN single point, 12 runs (5 atoms): from 11 s (300 k-points, spin-polarised, light settings) to 64 s (360 k-points, spin-polarised, light settings) on 4 vCPUs, summing to 5.9 min.", "r²SCAN single point, 14 runs (10 atoms, spin-polarised, light settings): from 15 s to 36 s (both of those: 180 k-points) on 16 vCPUs (Intel Xeon), summing to 5.6 min.", "r²SCAN relaxation, 14 runs: from 21 s (5 atoms, 384 k-points, spin-polarised, 5 steps) to 2.3 min (10 atoms, 210 k-points, spin-polarised, 8 steps) on 16 vCPUs, summing to 16 min.", "r²SCAN single point, 2 runs (10 atoms, spin-polarised, light settings): 42 s (196 k-points) and 47 s (180 k-points) on 16 vCPUs.", "r²SCAN single point (5 atoms, 300 k-points, spin-polarised, light settings): 2.8 min on 4 vCPUs (Intel Xeon).", "r²SCAN relaxation, unconverged (10 atoms, 224 k-points, spin-polarised, 30 steps): 34 min on 16 vCPUs (Intel Xeon).", "r²SCAN single point with band energies, 2 runs (10 atoms, 480 k-points, spin-polarised): 98 s (bands at 297 k-points) and 2.0 min (bands at 298 k-points) on 16 vCPUs (Intel Xeon).", "Together these used 17 vCPU-hours."]}}